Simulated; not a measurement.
{"formula": "Mg2Mn3O8", "space_group": "Pmn2_1", "property": "band gap", "method": {"name": "HSE06, without phonons or spin–orbit coupling", "program": "dft", "known_error": "In our tests on 44 magnetic insulators of 3d metals, HSE06 missed the measured gap, mostly an edge of absorption, by 0.7 eV on average, and was usually too wide."}, "notes": ["The least direct gap is taken within one spin.", "HSE06's band edges were sought on its k-mesh, at points where the ground state's bands lie at or near their edges, and where its own levels pointed to a narrower gap. So a place that symmetry doesn't fix is usually taken from those bands, and is only rough.", "Excitations within a partly filled d shell can absorb light far below this gap.", "Coordinates of k are in the reciprocal axes of the conventional cell.", "The remaining notes are on the crystal's structure and ground state.", "r²SCAN+U can choose the wrong magnetic order, or give one to a crystal that really has none."], "values": {"band_gap_eV": 3.46, "gap_type": "indirect", "valence_top_at": "near k = (0.27, 0.5, 0.07)", "conduction_bottom_at": "near k = (0.47, 0.33, 0)", "least_direct_gap_eV": 3.54, "least_direct_gap_at": "near k = (0.42, 0.39, 0)", "sizes_of_the_largest_moments_within_atomic_spheres_μB": {"Mn": 2.62}}, "structure": {"cell": {"a": 5.762, "b": 4.894, "c": 9.37}, "sites": [["Mg", "2a", 0, 0.1759, 0], ["Mg", "2a", 0, 0.1825, 0.4038], ["Mn", "2a", 0, 0.8172, 0.681], ["Mn", "4b", 0.2403, 0.6748, 0.184], ["O", "2a", 0, 0.1504, 0.7893], ["O", "2a", 0, 0.4856, 0.5754], ["O", "2a", 0, 0.5499, 0.0713], ["O", "2a", 0, 0.8202, 0.2911], ["O", "4b", 0.2207, 0.0095, 0.5647], ["O", "4b", 0.2368, 0.6486, 0.7863]], "relaxed_in": "r²SCAN+U (U = 1.7 eV on Mn)", "starting_structure": "a calculated one from the Alexandria database"}, "ground_state": {"method": "r²SCAN+U", "program": "dft", "energy_above_hull_meV_per_atom": 0, "band_gap_eV": 2.17, "magnetic_order": "ferromagnetic"}, "notes_on_the_results": {"notes": ["Both edges belong to the majority spin."]}, "run_times": {"this_property": ["HSE06 single point with band energies (26 atoms, 32 k-points, bands at 6 k-points, spin-polarised): 89 s on 16 vCPUs (AMD EPYC)."]}}